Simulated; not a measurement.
{"formula": "Fe4Pt5Ga", "space_group": "P4/mmm", "property": "plasma frequency and Fermi velocity", "method": {"name": "r²SCAN", "program": "The DFT code and BoltzTraP2 26.3.1", "known_error": "In our tests on 28 metals, its plasma frequencies missed the measured ones by 13% in the median and were mostly too high, most of all in the magnets Fe and FeSn, at 1.7 and 2.6 times the measured."}, "notes": ["BoltzTraP2 interpolated the bands from 610 irreducible k-points. The sums over the Fermi surface are at 300 K, without spin–orbit coupling. The plasma frequency is Drude's, unscreened. All electrons are taken to have one mean free path λ, which isn't calculated. Correlations that make electrons heavier are left out.", "These are the figures of the magnetic order that is given, and can change much with that order.", "The remaining notes are on the crystal's structure and ground state.", "r²SCAN puts the magnetic metals Cr, Fe and Co too low in energy beside many of their compounds, so one that has been made can seem unstable, most of all where that element is among its competing phases.", "r²SCAN can give a metal moments that are too large, or that the real one lacks, and can choose the wrong order."], "values": {"plasma_frequency_eV": 4.7, "rms_fermi_velocity_1e5_m_per_s": 4.84, "resistivity_times_mean_free_path_1e-16_ohm_m2": 11.8, "lowest_plasma_frequency_eV": 3.07, "highest_plasma_frequency_eV": 5.33, "resistivity_times_mean_free_path_along_best_axis_1e-16_ohm_m2": 8.83, "resistivity_times_mean_free_path_along_worst_axis_1e-16_ohm_m2": 34.7}, "structure": {"cell": {"a": 2.758, "c": 18.483}, "sites": [["Fe", "2g", 0, 0, 0.0998], ["Fe", "2g", 0, 0, 0.2989], ["Pt", "1c", 0.5, 0.5, 0], ["Pt", "2h", 0.5, 0.5, 0.1996], ["Pt", "2h", 0.5, 0.5, 0.4016], ["Ga", "1b", 0, 0, 0.5]], "relaxed_in": "r²SCAN", "starting_structure": "a calculated one from the Alexandria database"}, "ground_state": {"method": "r²SCAN", "program": "dft", "energy_above_hull_meV_per_atom": 30, "magnetic_order": "antiferromagnetic"}, "notes_on_the_results": {"notes": ["The plasma frequency is 5.33 eV in the ab plane and 3.07 along c, with a root mean square of 4.70. On their own k-mesh, these sums have 0.51 states per eV and atom at the Fermi level.", "The resistivity times λ is 8.83 × 10⁻¹⁶ Ω m² in the ab plane and 34.7 along c, with a harmonic mean of 11.8."]}, "run_times": {"this_property": ["r²SCAN single point with band energies, 13 runs (20 atoms, 338 k-points, spin-polarised): from 20 s (bands at 49 k-points) to 75 s (bands at 160 k-points) on 16 vCPUs, summing to 12 min.", "BoltzTraP2, band interpolation and Boltzmann transport, 4 runs (20 atoms, 50 bands): from 9 s (49 irreducible k-points) to 21 s (610 irreducible k-points) on 4 vCPUs (Intel Xeon), summing to 56 s.", "Together these used 3.2 vCPU-hours."]}}